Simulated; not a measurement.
{"formula": "Zn2P2S6", "space_group": "C2/m", "property": "the gap's shift by zero-point motion and by warming, and its slope", "method": {"name": "the gap with temperature, starting from the crystal as relaxed in r²SCAN+rVV10", "program": "VASP 6.6.1; our DFT code; the learned potential PET-OMAD", "settings": {"functional": "r2SCAN"}, "run_in": "r²SCAN", "in_general": "Second-order perturbation theory (Allen, Heine and Cardona, non-adiabatic) shifts the ground state's band edges by PBEsol's or r²SCAN's harmonic phonons, corrected for long polar waves. Thermal expansion comes from a learned potential, which relaxes the crystal itself, and its effect from the ground state's method. Anharmonicity, spin–orbit coupling and excitons are omitted. PBE's zero-point shifts mostly lie within 25% of measured ones (Miglio and others, 2020), and slopes are usually too gentle. A run that names no functional takes r²SCAN where the tool allows that for the crystal, and otherwise PBEsol. In our tests on 15 crystals, r²SCAN's zero-point shifts were 40% over measured ones at the median. PBEsol's shifts are ABINIT's or Quantum ESPRESSO 7.5's, with our own pseudopotentials. r²SCAN's are VASP's, from displaced supercells. Our scripts join the sums and work out α, the expansion, supercells' force constants and, outside ABINIT, the longest waves."}, "values": {"zero-point_shift_of_the_gap_with_r²SCAN's_phonons_in_meV": null, "shift_of_the_gap_at_300_K_from_the_static_crystal's_with_r²SCAN's_phonons_in_meV": null, "change_of_the_gap_with_temperature_near_300_K_with_r²SCAN's_phonons_in_meV/K": null, "change_of_the_gap_with_temperature_near_300_K_at_a_fixed_lattice_with_r²SCAN's_phonons_in_meV/K": -0.56, "zero-point_shift_of_the_gap_at_a_fixed_lattice_with_r²SCAN's_phonons_in_meV": -164, "shift_of_the_gap_at_300_K_at_a_fixed_lattice_with_r²SCAN's_phonons_in_meV": -265, "band_gap_at_300_K_with_r²SCAN's_phonons_in_eV": null, "Fröhlich_coupling_α_of_the_more_strongly_coupled_carrier_with_r²SCAN's_phonons": 1.7}, "structure": {"cell": {"a": 5.946, "b": 10.297, "c": 6.758, "beta": 106.93}, "sites": [["Zn", "4g", 0, 0.1674, 0], ["P", "4i", 0.4434, 0, 0.8303], ["S", "4i", 0.2505, 0, 0.2462], ["S", "8j", 0.2474, 0.3345, 0.2474]], "relaxed_in": "r²SCAN+rVV10", "starting_structure": "a calculated one from the Materials Project"}, "notes_on_the_results": {"notes": ["The gap with temperature, by the non-adiabatic theory of Allen, Heine and Cardona in VASP, with r²SCAN's electrons and harmonic phonons in the ground state's own cell. Between the ground state's band edges this calculation has a gap of 2.57 eV.", "At a fixed lattice, zero-point motion moves the valence edge (at a point near k = (0.33, 1, −0.4)) by +59 meV and the conduction edge (at Γ) by −105, and so the gap by −164. At 300 K these are +89, −176 and −265 meV.", "For comparison, the long-range field of polar phonons alone would bind a hole by 46 meV (α = 1.7, with ⟨√m⟩² = 0.8 electron masses), and an electron by 31 meV (α = 1.2, with ⟨√m⟩² = 0.35 electron masses). That is Fröhlich's αħω, with ε∞ = 6.0, ε₀ = 13.6 and a mean polar phonon of 27 meV. The Born charges and ε∞ are by perturbation theory in our DFT code, with r²SCAN.", "The phonons' mean energy is 32 meV. The atoms' root mean square displacements along one axis at 0 and 300 K are, in pm: P 4.6 and 9.8; S 5.4 and 11.1; Zn 5.6 and 14.4.", "The thermal expansion is left out, since in the learned potential PET-OMAD, which relaxes the structure in place of DFT, some modes change so steeply with strain that the approximation fails by 300 K, as it does near a soft mode or in a very anharmonic crystal. Taken at face value it gives a mean linear coefficient of 22.1 × 10⁻⁶/K. Any expansion would have been doubtful here, as the learned potential that gives it has no dispersion, which layers, chains and molecules need.", "Without the expansion there are no totals. At a fixed lattice, the gap changes by −0.560 meV/K near 300 K.", "The phonons were calculated in one supercell, of 160 atoms and with one wave vector for its electrons, and interpolated to a mesh of 12×12×14, with a correction for longer polar waves. Halving that mesh moves the shifts at 0 and 300 K by 28 and 8 meV, and the slope by 0.10 meV/K, so they are rough. The sum's broadening, of 20 meV, makes the polar phonons' part of the slope a tenth or two too steep.", "In a first supercell, of 80 atoms, a phonon branch came out imaginary or nearly so between the calculated wave vectors, so the run was repeated in one of 160 atoms, whose result this is. The first supercell's shifts at a fixed lattice, at 0 and 300 K, were −163 and −263 meV, with a slope of −0.554 meV/K."]}, "run_times": {"this_calculation": ["Our DFT code, r²SCAN single point (10 atoms, 84 k-points): 6 s on 4 vCPUs (AMD EPYC).", "Our DFT code, r²SCAN DFPT permittivity and Born charges with their ground state (10 atoms, 84 k-points, further k-points of its own for the field's response): 21 s on 16 vCPUs (AMD EPYC).", "The learned potential PET-OMAD, relaxation, and quasi-harmonic phonons in supercells (10-atom unit cell): 77 s on 4 vCPUs (AMD EPYC).", "Our DFT code, r²SCAN+rVV10 single point with band energies, 2 runs (10 atoms, 48 k-points): 7 s (bands at 1 k-point) and 7 s (bands at 10 k-points) on 4 vCPUs (AMD EPYC)."]}}